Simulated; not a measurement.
{"film": "amorphous In–Ga–Zn oxide (In:Ga:Zn = 1:3:2)", "defect": "one H in an oxygen vacancy", "series": "Single H atoms in oxygen vacancies in amorphous In–Ga–Zn oxide (In:Ga:Zn = 1:3:2), from site to site", "method": "Plane-wave PAW DFT in our DFT code, at the one k-point (¼, ¼, ¼) and at the film's own fixed lattice. r²SCAN found the structures, with the middle of a smooth cutoff at 330 eV in the searches and then at 540 eV. HSE06, DD-PBE0 and HISS are single points at those structures, at 510 eV. DD-PBE0 has 1/ε∞ = 0.294 of exact exchange, by the film's calculated ε∞, and HISS is a double range-separated hybrid. An even number of electrons was relaxed without spin, and then tested for a lower magnetic state in r²SCAN, but in the hybrids only at saddles with a narrow gap. \"HSE06, relaxed\" is no single point, but has each structure converged again in HSE06. At each charge DFT relaxed starting structures about the site, and for a full shell that stayed there a learned potential proposed more. The lowest form at the site was taken, which needn't be the lowest in the cell. Where hops were searched, it then settled, step by step, into any lower minimum that it reaches with its electrons kept, either over less than 0.2 eV or, if that minimum is no hop away, by a way no higher than its lowest hop. Values are for the settled form unless they say otherwise. Only forms with the H on metal were searched, and a hydroxyl beside trapped electrons may lie lower. Further electrons count as the defect's if a metal within 4.2 Å of the H has a good share of them, so their trap may be a new bond beside it. Some starts at −1 moved metals or an O by 1 to 3 Å to make room for one, and how fast such a form arises is unknown. The learned potential followed up only the first round of those starts, and only where that gave a new or lower form. A formation energy has the Fermi level at the conduction edge, counts O from ½O₂ and H from ½H₂ at rest, and has Kumagai and Oba's correction for a charge's images. A level (q/q′) is the Fermi level at which those charges tie. Levels are counted from the same method's conduction edge in the perfect cell, with its atoms at rest, so a negative one is in the gap and a positive one in the band. That edge is at Γ, from a 2×2×2 mesh. Electrons that spread over more than a quarter of the atoms are the band's, and give no value. Atoms' shares and charges, lengths and harmonic wavenumbers are r²SCAN's. A free energy adds the ideal gas and three modes for each atom that comes or goes, and no other change in the film's vibrations or edges. To see whether the glass itself had relaxed, each full shell's form was undone, with any missing O put back in the best of up to 25 holes. A form one hop away wasn't, and may include such a gain. It's the end of one of the lowest few hops, and others may end lower. In, Ga and Zn count as bonded to O within 2.65, 2.35 and 2.5 Å, and to H within 2.45, 2.2 and 2.25. A bond to O is broken or made if it passes that by 0.15 Å on both sides. Coordinates are in Å from the O, the vacant site, the H or the middle of two H.", "film's_making": "The film is modelled by 8 cubic, periodic and stoichiometric cells of 168 atoms, with no surface and no hydrogen of their own. A learned potential cooled each from a melt, at 10 K/ps from 1,900 to 700 K, at no pressure. r²SCAN relaxed the cells to zero pressure, though a cube keeps a shear stress of about 1 GPa, and aged them: it put a vacancy (neutral, and +2) or a proton at each O, or a hydride beside each metal atom, relaxed, undid that and relaxed again, and kept any form that was over 0.04 eV lower with no O–O or metal–metal bond. A wider search can still find lower ones. A sputtered or ALD film isn't made so, and its structure may differ.", "known_errors": "At 34 sites r²SCAN's search was repeated with twice the effort and another seed. Of their 60 forms, 49 kept their energy within 0.05 eV. Seven came out lower, by up to 0.4 eV (about 30% of r²SCAN's gap), and four higher, by up to 0.75. Forms in five compositions were relaxed again in cells eight times as large, in r²SCAN at the lower cutoff and with no new search. Some bare vacancies then gave their electrons to the band, and fell by 0.4 to 1.5 eV (30% of r²SCAN's gap or more), so the small cell can hold forms that a film wouldn't. They were all three neutral ones whose filled level lay within 0.3 eV of the conduction edge, three of 13 from there to 0.7, and seven of nine at +1 within 0.6, but none of 13 deeper forms. With electrons kept at the defect, 39 levels moved by 0.05 eV (root mean square; 4% of that gap), and 81 formation energies by 0.06, but 20 others, in which more than five atoms move over 0.5 Å, by 0.18 (15%). At the same structures, 16 r²SCAN levels differed in VASP by 0.04 eV, and 40 formation energies by 0.07 (root mean squares; 3 and 5% of the gap). From each method's conduction edge, 29 levels lay on average 0.57 eV higher in r²SCAN than in the RPA with G₀W₀'s edge, and 0.40 higher in HSE06 (19 and 14% of G₀W₀'s gap). DD-PBE0's and HISS's differed from the RPA's by 2 and 5% of it (root mean squares), though their gaps are 17% wider. Those tests were made before starts that rearrange the film were added at −1. With about twice the starts, that form's energy then stayed within 0.05 eV at 11 of 16 sites, fell at two, by up to 0.7 eV (about half of r²SCAN's gap), and rose at three, by up to 0.5. In cells eight times as large, 20 forms with two electrons trapped beside one H were relaxed again too. Five of the nine whose filled level lay over r²SCAN's conduction edge or within 0.3 eV of it gave them to the band, but none of 11 deeper ones. With their electrons kept, their levels moved by 0.05 eV (root mean square; 3% of r²SCAN's gap). ", "lab_check": "We found no measured thermodynamic level or formation energy of this defect in an amorphous film, so those and their trends with composition are unchecked. In crystalline ZnO, r²SCAN makes H on an O site a shallow donor, as is observed. Five of hydrogen's harmonic wavenumbers in crystalline ZnO and In₂O₃ were 5.3% from measured ones in r²SCAN (root mean square, with the stretches' anharmonicity taken out), which just misses our bar of 5%. This defect's two were 8% low and 5% high. HSE06's gap of amorphous InGaZnO₄ is 21% under measured ones, and DD-PBE0's and HISS's are 8 to 9% over.", "cell": {"atoms": "In12 Ga36 Zn24 O96", "side_Å": 12.89, "film's_density_g/cm³": 5.48}, "site": "cell 5, site 78 (InGaZn2), an O that was chosen at random, apart from its cell's others", "that_O_in_the_perfect_film": {"its_metals_(and_how_many_O_each_has)": "Ga at 1.79 Å (4 O), Zn at 1.94 Å (4 O), Zn at 2.10 Å (5 O), In at 2.41 Å (6 O)", "Bader_charge_e": -1.31, "electron's_potential_energy_over_the_mean_at_O_eV": 0.16, "atoms_within_3.5_Å_xyz": "O 0.00 0.00 0.00; Ga -0.63 1.57 0.60; Zn -1.12 -1.28 -0.94; Zn 1.13 -1.41 1.05; In 2.11 0.89 -0.75; O 0.61 2.45 -0.55; O -0.05 -2.63 -0.02; O 2.49 0.11 1.18; O 0.00 1.91 2.32; O 2.47 -1.07 -1.46; O 0.38 -1.05 2.98; O -0.43 -1.59 -2.73; O -1.94 2.51 -0.36; O -2.98 -1.03 -0.52"}, "cell's_gap_eV": {"r²SCAN": 1.63, "HSE06": 2.81, "DD-PBE0": 3.96, "HISS": 3.77, "HSE06, relaxed": 2.85}, "calculated_static_permittivity_in_the_correction": 11.3, "charges": [{"charge": "+1", "starting_structures": "24", "hydrogen_is": "H on metal", "hydrogen": [{"nearest_O_Å": 2.527, "its_metals": "Ga at 1.56 Å (3 O), Zn at 1.91 Å (3 O)", "Bader_charge_e": -0.43}], "from_the_chosen_site_Å": 0.78, "film's_change": {"furthest_move": "In by 0.38 Å"}, "atoms_within_3.5_Å_xyz": "H 0.00 0.00 0.00; Ga 0.07 1.54 0.23; Zn -0.55 -1.30 -1.29; O 0.66 -2.41 -0.34; Zn 1.97 -1.46 0.80; O -2.36 -0.92 -0.88; O 1.39 2.23 -0.92; O 0.67 1.95 1.95; O -2.15 0.10 1.89; O -1.18 2.57 -0.74; Zn -0.90 -1.35 2.47; O 1.08 -1.00 2.62; O 3.02 0.23 0.84; O 0.22 -1.46 -3.04; Ga -3.37 -0.31 0.58", "H's_wavenumbers_cm⁻¹": [1939, 715, 594], "formation_energy_eV": {"r²SCAN": 2.96, "HSE06": 3.07, "DD-PBE0": 3.6, "HISS": 3.68, "HSE06, relaxed": 3.1}, "of_which_the_images'_correction_in_r²SCAN_eV": 0.12, "a_lower_form_one_hop_away": {"hop": "from H on metal to a hydroxyl", "barrier_in_r²SCAN_eV": 1.39, "formation_energy_eV": {"r²SCAN": 2.83, "HSE06": 2.91, "DD-PBE0": 3.46, "HISS": 3.66, "HSE06, relaxed": 2.94}}, "to_add_for_a_free_energy_eV": {"for its O, against 0.2 bar of O₂": {"100 °C": -0.39}, "for its H, against 0.05 bar of H₂": {"100 °C": 0.31, "250 °C": 0.43}, "note": "Those two gases can't be in equilibrium together. In H₂, water sets a far lower potential for O, which wasn't calculated."}}, {"charge": "0", "starting_structures": "7, of which 7 gave electrons to the conduction band", "no_form": "r²SCAN found none here, and the hybrids weren't tried."}, {"charge": "−1", "starting_structures": "68, of which 31 gave electrons to the conduction band, 8 trapped their charge elsewhere in the film and 5 went to another place or bonding", "hydrogen_is": "H on metal", "hydrogen": [{"nearest_O_Å": 2.38, "its_metals": "Zn at 1.86 Å (3 O), In at 1.89 Å (5 O)", "Bader_charge_e": -0.48}], "trapped_electrons": {"of_the_highest_filled_level": "Ga with 3 O has 28% (and gains 0.90 e), Zn with 3 O has 12% (and gains 0.30 e)", "closest_of_those_metals": "Ga–Zn at 2.50 Å, against 3.27 in the perfect film"}, "from_the_chosen_site_Å": 1.69, "film's_change": {"furthest_move": "Zn by 0.56 Å", "move_over_0.5_Å": "1 Zn"}, "atoms_within_3.5_Å_xyz": "H 0.00 0.00 0.00; Zn -1.37 -0.91 0.85; In 1.59 0.75 0.71; Ga 0.81 -2.03 -0.90; O -1.00 -1.91 -1.00; O 2.15 -1.24 0.09; O 0.05 2.25 1.19; Ga -1.27 1.18 2.22; O 2.21 1.29 -1.33; O -0.49 -2.48 1.66; O 1.39 -1.35 -2.60; O -0.37 2.77 -1.74; O 1.89 0.03 2.73; Zn 0.80 -1.60 2.83; Ga -1.19 3.20 -0.09", "H's_wavenumbers_cm⁻¹": [1346, 870, 715], "trapped_electrons'_Kohn–Sham_level_eV": {"r²SCAN": -0.18, "HSE06": -0.85, "DD-PBE0": -1.85, "HISS": -1.39, "HSE06, relaxed": -0.91}, "formation_energy_eV": {"r²SCAN": 4.59, "HSE06": 4.19, "DD-PBE0": 3.8, "HISS": 4.24, "HSE06, relaxed": 4.16}, "of_which_the_images'_correction_in_r²SCAN_eV": 0.12, "to_add_for_a_free_energy_eV": {"for its O, against 0.2 bar of O₂": {"100 °C": -0.39}, "for its H, against 0.05 bar of H₂": {"100 °C": 0.3}, "note": "Those two gases can't be in equilibrium together. In H₂, water sets a far lower potential for O, which wasn't calculated."}}], "level_(+1/−1)_from_the_conduction_edge_eV": {"r²SCAN": 0.82, "HSE06": 0.56, "DD-PBE0": 0.1, "HISS": 0.28, "HSE06, relaxed": 0.53}, "that_level_with_the_lower_forms_one_hop_away_eV": {"r²SCAN": 0.88, "HSE06": 0.64, "DD-PBE0": 0.17, "HISS": 0.29, "HSE06, relaxed": 0.61}, "stable_charge_at_the_conduction_edge,_before_any_hop": {"r²SCAN": "+1", "HSE06": "+1", "DD-PBE0": "+1", "HISS": "+1", "HSE06, relaxed": "+1"}, "those_methods_agree_on_it": true, "formation_energy_of_this_site's_vacancy_with_no_H,_before_any_settling_elsewhere,_by_charge_eV": {"+2": {"r²SCAN": 4.02, "HSE06": 4.44, "DD-PBE0": 5.49, "HISS": 5.55, "HSE06, relaxed": 4.5}, "0": {"r²SCAN": 2.99, "HSE06": 2.81, "DD-PBE0": 2.91, "HISS": 3.22, "HSE06, relaxed": 2.81}}, "energy_of_filling_it_from_H₂,_for_each_H,_with_electrons_at_the_conduction_edge_eV": {"from charge 0 to +1": {"r²SCAN": -0.04, "HSE06": 0.26, "DD-PBE0": 0.69, "HISS": 0.46, "HSE06, relaxed": 0.29}, "from charge +2 to +1": {"r²SCAN": -1.06, "HSE06": -1.37, "DD-PBE0": -1.89, "HISS": -1.86, "HSE06, relaxed": -1.39}}, "notes": ["At charge −1, in r²SCAN, the highest filled level lies over the conduction edge or within 0.3 eV of it, so in a larger cell the band may take its electrons.", "At charge −1, a start whose charge was trapped further off, and so doesn't count as this defect's, lay 0.2 eV lower in the search."], "note_on_the_runs": "A run of rough relaxations has up to four, with the time of all and the steps of the longest.", "run_times": ["rough r²SCAN relaxations of a search, in our DFT code, 13 runs (168 atoms): 48 to 435 s each on 8 vCPUs (AMD EPYC, Intel Xeon).", "relaxations with a learned potential, and not DFT, 2 runs (168 atoms): 5 to 8 s each on one shared H100.", "rough r²SCAN relaxations of a search, in our DFT code, 23 runs (168 atoms): 74 to 1,047 s each on 4 vCPUs (AMD EPYC, Intel Xeon).", "r²SCAN relaxation and single point, in our DFT code, 3 runs (168 atoms): 201 to 302 s each on 8 vCPUs (AMD EPYC, Intel Xeon).", "single points in HSE06, DD-PBE0, HISS, with the search for lower states, in our DFT code, 2 runs (168 atoms): 38 to 50 s each on one H200.", "HSE06 relaxation and single point, in our DFT code, 2 runs (168 atoms): 25 to 33 s each on one H200.", "r²SCAN force constants by finite differences, in our DFT code, 3 runs (168 atoms): 217 to 343 s each on 8 vCPUs (AMD EPYC, Intel Xeon).", "single points in HSE06, DD-PBE0, HISS, with the search for lower states, in our DFT code (168 atoms): 53 s on one H100.", "HSE06 relaxation and single point, in our DFT code (168 atoms): 26 s on one H100.", "the molecule O₂ in each method, in our DFT code (2 atoms): 68 s on one H200.", "the molecule H₂ in each method, in our DFT code (2 atoms): 68 s on one H200.", "single points in r²SCAN, HSE06, DD-PBE0, HISS, with the search for lower states, in our DFT code (168 atoms): 118 s on one H200.", "single points in HSE06, with the search for lower states, in our DFT code (168 atoms): 45 s on one H100."]}